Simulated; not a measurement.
{"series": "Selective deposition: a molecule's loss from a layer of EtOH [ethanol] on hydroxylated monoclinic ZrO₂(-111), with 4.5 bridging OH per nm², by each co-reactant", "what_changes": "the co-reactant", "about": "These values are gathered from the members' own records, and the series may have further members that aren't given here. A pair of members is compared in the methods that have both. The methods disagree on it if two put it in opposite orders, each by more than any stated margin, and it's otherwise too close to tell if one is within that margin. Signs are counted likewise. A percentage is null where the mean size is within the margin. Agreement between methods doesn't show that they're right.", "quantities": [{"quantity": "the energy of the fastest reaction's top, from the reactants, in eV", "methods_and_checks": ["Each member is the first loss from one small, full layer, of a molecule from its better-held half (or of the nearest pairs, for a disulfide). A molecule's going back as it came is left out of the losses by heat. Which sorts were searched depends on what lies near those molecules, such as a proton of the face's, so a difference between members may be their packings' doing. A lower path, or another reaction altogether, may exist. Plane-wave PAW DFT on slabs in the DFT code. Learned potentials proposed the structures, r²SCAN+rVV10 converged them, and any other method is a single point on those. Energies have no zero-point terms. The fastest of the searched reactions is taken for each member, by transition-state theory at 250 °C and 10 Pa, so its sort can change along the series. No rate can exceed the gas's collisions with a site. A star marks what is bound to the surface, and an amorphous face is one small patch, whose sites may not be typical. A product can fall back until its by-product leaves, or until a further step uses it up, which is assumed to take a second. An H atom that splits off an arriving molecule on a metal is assumed not to return. This method's transition states missed our check against measurements: r²SCAN+rVV10 put 18 of 19, mostly of small molecules on silicon and metals, lower against the gas than experiments do, and was off by 0.38 eV on average (76% of their mean size, or 3.7 decades in a rate at 250 °C), and rev-vdW-DF2 by 0.30 eV (59%). A second check judged r²SCAN+rVV10's mean errors by pass marks that we fixed beforehand. Its measurements are mostly of small molecules, and its desorptions mostly of weakly bound ones, near 200 K. The 55 free-energy barriers to desorption from metals were 22% off, mostly too high, which passes, but is no better than guessing one value for all (rev-vdW-DF2 was 30% off, mostly too low, and misses). Without Au and Ag r²SCAN+rVV10's error is 32%, which would miss. The 31 on bare oxides and graphite were 18% off, which passes (rev-vdW-DF2 was 29% off, and misses). The 20 prefactors of desorption were 1.5 decades off, mostly too high, which only just passes, but is no better than guessing one value for all. The 16 free-energy barriers to a first reaction on metals were 26% off, mostly too low, which misses (rev-vdW-DF2 was 26% off, mostly too low, and misses). The 14 free-energy barriers to a layer's decomposition on metals were 51% off, mostly too high, which misses, and is no better than guessing one value for all (rev-vdW-DF2 was 50% off, and misses). The worst was four times too high, in a perfect layer that left its fragments no free site, and 3 more layers gave no value. The 10 chances that a precursor reacts at a collision were 4.2 decades off, too high in 8, which misses, and is no better than guessing one value for all (rev-vdW-DF2 was 4.0 decades off, too high in 8, and misses). About half of those references are our estimates from the dose that saturates a face, whereas the calculation is for its best site. The 12 chances that H₂ or CH₄ reacts at a collision with a metal were 1.6 decades off, too high in 12, which passes (rev-vdW-DF2 was 1.0 decades off, too high in 10, and passes). The 43 full layers' densities were 27% off, which misses. On metals the outcome was right for 42 of 43 molecules that react on heating, and 18 of 27 that leave whole, which misses. Another 5 of its slowest cases hadn't ended. No rate was checked for a precursor of Mo, Ru or Hf, on a native oxide, or for any precursor on a layer. These are calculated steps on ideal slabs, and no forecast of whether or where a film grows, even where the methods agree. A rule that we built on such steps called 22 of 50 published cases of selective deposition rightly (44%), where always saying “no selectivity” gets 25."], "members": [{"member": "H₂ [hydrogen]", "note": "C₂H₅O* + H₂ → EtOH + H*. In r²SCAN+rVV10 its products lie 0.83 eV above that top, which can matter more to its rate.", "r²SCAN+rVV10": 1.21, "rev-vdW-DF2": 1.24, "optB88-vdW": 1.29, "HSE06-D3(BJ)": 1.18, "ωB97M-V": 1.39}, {"member": "H₂O [water]", "note": "C₂H₅O* + H₂O → EtOH + OH*. Another proposed path, which might be lower, came to nothing in DFT. Bonds other than its own changed too, and the energies include that. In r²SCAN+rVV10 its products lie 0.67 eV above that top, which can matter more to its rate. ", "r²SCAN+rVV10": -0.38, "rev-vdW-DF2": -0.27, "optB88-vdW": -0.28, "HSE06-D3(BJ)": -0.34, "ωB97M-V": -0.23}], "agreement": {"margin": 0.03, "all methods": {"on_each_member's_sign": {"agree": 2, "disagree": 0}, "on_each_pair's_order": {"agree": 1, "disagree": 0}}, "rev-vdW-DF2 against r²SCAN+rVV10": {"on_each_member's_sign": {"agree": 2, "disagree": 0}, "on_each_pair's_order": {"agree": 1, "disagree": 0}, "mean_difference": 0.07, "mean_absolute_difference_as_percent_of_the_mean_size": 8.8, "mean_absolute_difference_in_changes_between_members_as_percent_of_their_mean_size": 5.0}, "optB88-vdW against r²SCAN+rVV10": {"on_each_member's_sign": {"agree": 2, "disagree": 0}, "on_each_pair's_order": {"agree": 1, "disagree": 0}, "mean_difference": 0.09, "mean_absolute_difference_as_percent_of_the_mean_size": 11.3, "mean_absolute_difference_in_changes_between_members_as_percent_of_their_mean_size": 1.3}, "HSE06-D3(BJ) against r²SCAN+rVV10": {"on_each_member's_sign": {"agree": 2, "disagree": 0}, "on_each_pair's_order": {"agree": 1, "disagree": 0}, "mean_difference": 0.005, "mean_absolute_difference_as_percent_of_the_mean_size": 4.4, "mean_absolute_difference_in_changes_between_members_as_percent_of_their_mean_size": 4.4}, "ωB97M-V against r²SCAN+rVV10": {"on_each_member's_sign": {"agree": 2, "disagree": 0}, "on_each_pair's_order": {"agree": 1, "disagree": 0}, "mean_difference": 0.165, "mean_absolute_difference_as_percent_of_the_mean_size": 20.8, "mean_absolute_difference_in_changes_between_members_as_percent_of_their_mean_size": 1.9}}}, {"quantity": "the fastest reaction's barrier from the bound molecule, in eV", "methods_and_checks": ["Each member is the first loss from one small, full layer, of a molecule from its better-held half (or of the nearest pairs, for a disulfide). A molecule's going back as it came is left out of the losses by heat. Which sorts were searched depends on what lies near those molecules, such as a proton of the face's, so a difference between members may be their packings' doing. A lower path, or another reaction altogether, may exist. Plane-wave PAW DFT on slabs in the DFT code. Learned potentials proposed the structures, r²SCAN+rVV10 converged them, and any other method is a single point on those. Energies have no zero-point terms. The fastest of the searched reactions is taken for each member, by transition-state theory at 250 °C and 10 Pa, so its sort can change along the series. No rate can exceed the gas's collisions with a site. A star marks what is bound to the surface, and an amorphous face is one small patch, whose sites may not be typical. A product can fall back until its by-product leaves, or until a further step uses it up, which is assumed to take a second. An H atom that splits off an arriving molecule on a metal is assumed not to return. This method's transition states missed our check against measurements: r²SCAN+rVV10 put 18 of 19, mostly of small molecules on silicon and metals, lower against the gas than experiments do, and was off by 0.38 eV on average (76% of their mean size, or 3.7 decades in a rate at 250 °C), and rev-vdW-DF2 by 0.30 eV (59%). A second check judged r²SCAN+rVV10's mean errors by pass marks that we fixed beforehand. Its measurements are mostly of small molecules, and its desorptions mostly of weakly bound ones, near 200 K. The 55 free-energy barriers to desorption from metals were 22% off, mostly too high, which passes, but is no better than guessing one value for all (rev-vdW-DF2 was 30% off, mostly too low, and misses). Without Au and Ag r²SCAN+rVV10's error is 32%, which would miss. The 31 on bare oxides and graphite were 18% off, which passes (rev-vdW-DF2 was 29% off, and misses). The 20 prefactors of desorption were 1.5 decades off, mostly too high, which only just passes, but is no better than guessing one value for all. The 16 free-energy barriers to a first reaction on metals were 26% off, mostly too low, which misses (rev-vdW-DF2 was 26% off, mostly too low, and misses). The 14 free-energy barriers to a layer's decomposition on metals were 51% off, mostly too high, which misses, and is no better than guessing one value for all (rev-vdW-DF2 was 50% off, and misses). The worst was four times too high, in a perfect layer that left its fragments no free site, and 3 more layers gave no value. The 10 chances that a precursor reacts at a collision were 4.2 decades off, too high in 8, which misses, and is no better than guessing one value for all (rev-vdW-DF2 was 4.0 decades off, too high in 8, and misses). About half of those references are our estimates from the dose that saturates a face, whereas the calculation is for its best site. The 12 chances that H₂ or CH₄ reacts at a collision with a metal were 1.6 decades off, too high in 12, which passes (rev-vdW-DF2 was 1.0 decades off, too high in 10, and passes). The 43 full layers' densities were 27% off, which misses. On metals the outcome was right for 42 of 43 molecules that react on heating, and 18 of 27 that leave whole, which misses. Another 5 of its slowest cases hadn't ended. No rate was checked for a precursor of Mo, Ru or Hf, on a native oxide, or for any precursor on a layer. These are calculated steps on ideal slabs, and no forecast of whether or where a film grows, even where the methods agree. A rule that we built on such steps called 22 of 50 published cases of selective deposition rightly (44%), where always saying “no selectivity” gets 25."], "members": [{"member": "H₂ [hydrogen]", "note": "C₂H₅O* + H₂ → EtOH + H*. In r²SCAN+rVV10 its products lie 0.83 eV above that top, which can matter more to its rate.", "r²SCAN+rVV10": 1.33, "rev-vdW-DF2": 1.34, "optB88-vdW": 1.43, "HSE06-D3(BJ)": 1.32, "ωB97M-V": 1.54}, {"member": "H₂O [water]", "note": "C₂H₅O* + H₂O → EtOH + OH*. Another proposed path, which might be lower, came to nothing in DFT. Bonds other than its own changed too, and the energies include that. In r²SCAN+rVV10 its products lie 0.67 eV above that top, which can matter more to its rate. ", "r²SCAN+rVV10": 0.9, "rev-vdW-DF2": 0.83, "optB88-vdW": 0.86, "HSE06-D3(BJ)": 0.84, "ωB97M-V": 1.0}], "agreement": {"margin": 0.03, "all methods": {"on_each_member's_sign": {"agree": 2, "disagree": 0}, "on_each_pair's_order": {"agree": 1, "disagree": 0}}, "rev-vdW-DF2 against r²SCAN+rVV10": {"on_each_member's_sign": {"agree": 2, "disagree": 0}, "on_each_pair's_order": {"agree": 1, "disagree": 0}, "mean_difference": -0.03, "mean_absolute_difference_as_percent_of_the_mean_size": 3.6, "mean_absolute_difference_in_changes_between_members_as_percent_of_their_mean_size": 18.6}, "optB88-vdW against r²SCAN+rVV10": {"on_each_member's_sign": {"agree": 2, "disagree": 0}, "on_each_pair's_order": {"agree": 1, "disagree": 0}, "mean_difference": 0.03, "mean_absolute_difference_as_percent_of_the_mean_size": 6.3, "mean_absolute_difference_in_changes_between_members_as_percent_of_their_mean_size": 32.6}, "HSE06-D3(BJ) against r²SCAN+rVV10": {"on_each_member's_sign": {"agree": 2, "disagree": 0}, "on_each_pair's_order": {"agree": 1, "disagree": 0}, "mean_difference": -0.035, "mean_absolute_difference_as_percent_of_the_mean_size": 3.1, "mean_absolute_difference_in_changes_between_members_as_percent_of_their_mean_size": 11.6}, "ωB97M-V against r²SCAN+rVV10": {"on_each_member's_sign": {"agree": 2, "disagree": 0}, "on_each_pair's_order": {"agree": 1, "disagree": 0}, "mean_difference": 0.155, "mean_absolute_difference_as_percent_of_the_mean_size": 13.9, "mean_absolute_difference_in_changes_between_members_as_percent_of_their_mean_size": 25.6}}}, {"quantity": "the fastest reaction's effective free-energy barrier G at 250 °C and 10 Pa, in eV, such that its rate for a site is (kT/h) exp(−G/kT)", "methods_and_checks": ["Each member is the first loss from one small, full layer, of a molecule from its better-held half (or of the nearest pairs, for a disulfide). A molecule's going back as it came is left out of the losses by heat. Which sorts were searched depends on what lies near those molecules, such as a proton of the face's, so a difference between members may be their packings' doing. A lower path, or another reaction altogether, may exist. Plane-wave PAW DFT on slabs in the DFT code. Learned potentials proposed the structures, r²SCAN+rVV10 converged them, and any other method is a single point on those. Energies have no zero-point terms. The fastest of the searched reactions is taken for each member, by transition-state theory at 250 °C and 10 Pa, so its sort can change along the series. No rate can exceed the gas's collisions with a site. A star marks what is bound to the surface, and an amorphous face is one small patch, whose sites may not be typical. A product can fall back until its by-product leaves, or until a further step uses it up, which is assumed to take a second. An H atom that splits off an arriving molecule on a metal is assumed not to return. This method's transition states missed our check against measurements: r²SCAN+rVV10 put 18 of 19, mostly of small molecules on silicon and metals, lower against the gas than experiments do, and was off by 0.38 eV on average (76% of their mean size, or 3.7 decades in a rate at 250 °C), and rev-vdW-DF2 by 0.30 eV (59%). A second check judged r²SCAN+rVV10's mean errors by pass marks that we fixed beforehand. Its measurements are mostly of small molecules, and its desorptions mostly of weakly bound ones, near 200 K. The 55 free-energy barriers to desorption from metals were 22% off, mostly too high, which passes, but is no better than guessing one value for all (rev-vdW-DF2 was 30% off, mostly too low, and misses). Without Au and Ag r²SCAN+rVV10's error is 32%, which would miss. The 31 on bare oxides and graphite were 18% off, which passes (rev-vdW-DF2 was 29% off, and misses). The 20 prefactors of desorption were 1.5 decades off, mostly too high, which only just passes, but is no better than guessing one value for all. The 16 free-energy barriers to a first reaction on metals were 26% off, mostly too low, which misses (rev-vdW-DF2 was 26% off, mostly too low, and misses). The 14 free-energy barriers to a layer's decomposition on metals were 51% off, mostly too high, which misses, and is no better than guessing one value for all (rev-vdW-DF2 was 50% off, and misses). The worst was four times too high, in a perfect layer that left its fragments no free site, and 3 more layers gave no value. The 10 chances that a precursor reacts at a collision were 4.2 decades off, too high in 8, which misses, and is no better than guessing one value for all (rev-vdW-DF2 was 4.0 decades off, too high in 8, and misses). About half of those references are our estimates from the dose that saturates a face, whereas the calculation is for its best site. The 12 chances that H₂ or CH₄ reacts at a collision with a metal were 1.6 decades off, too high in 12, which passes (rev-vdW-DF2 was 1.0 decades off, too high in 10, and passes). The 43 full layers' densities were 27% off, which misses. On metals the outcome was right for 42 of 43 molecules that react on heating, and 18 of 27 that leave whole, which misses. Another 5 of its slowest cases hadn't ended. No rate was checked for a precursor of Mo, Ru or Hf, on a native oxide, or for any precursor on a layer. These are calculated steps on ideal slabs, and no forecast of whether or where a film grows, even where the methods agree. A rule that we built on such steps called 22 of 50 published cases of selective deposition rightly (44%), where always saying “no selectivity” gets 25."], "members": [{"member": "H₂ [hydrogen]", "note": "C₂H₅O* + H₂ → EtOH + H*. In r²SCAN+rVV10 its products lie 0.83 eV above that top, which can matter more to its rate. In r²SCAN+rVV10 that rate is 10^-12.9 s⁻¹.", "r²SCAN+rVV10": 2.69, "rev-vdW-DF2": 2.57, "optB88-vdW": 2.75, "HSE06-D3(BJ)": 2.55, "ωB97M-V": 2.72}, {"member": "H₂O [water]", "note": "C₂H₅O* + H₂O → EtOH + OH*. Another proposed path, which might be lower, came to nothing in DFT. Bonds other than its own changed too, and the energies include that. In r²SCAN+rVV10 its products lie 0.67 eV above that top, which can matter more to its rate. In r²SCAN+rVV10 that rate is 10^2.9 s⁻¹. ", "r²SCAN+rVV10": 1.06, "rev-vdW-DF2": 1.06, "optB88-vdW": 1.12, "HSE06-D3(BJ)": 1.1, "ωB97M-V": 1.13}], "agreement": {"margin": 0.05, "all methods": {"on_each_member's_sign": {"agree": 2, "disagree": 0}, "on_each_pair's_order": {"agree": 1, "disagree": 0}}, "rev-vdW-DF2 against r²SCAN+rVV10": {"on_each_member's_sign": {"agree": 2, "disagree": 0}, "on_each_pair's_order": {"agree": 1, "disagree": 0}, "mean_difference": -0.06, "mean_absolute_difference_as_percent_of_the_mean_size": 3.2, "mean_absolute_difference_in_changes_between_members_as_percent_of_their_mean_size": 7.4}, "optB88-vdW against r²SCAN+rVV10": {"on_each_member's_sign": {"agree": 2, "disagree": 0}, "on_each_pair's_order": {"agree": 1, "disagree": 0}, "mean_difference": 0.06, "mean_absolute_difference_as_percent_of_the_mean_size": 3.2, "mean_absolute_difference_in_changes_between_members_as_percent_of_their_mean_size": 0.0}, "HSE06-D3(BJ) against r²SCAN+rVV10": {"on_each_member's_sign": {"agree": 2, "disagree": 0}, "on_each_pair's_order": {"agree": 1, "disagree": 0}, "mean_difference": -0.05, "mean_absolute_difference_as_percent_of_the_mean_size": 4.8, "mean_absolute_difference_in_changes_between_members_as_percent_of_their_mean_size": 11.0}, "ωB97M-V against r²SCAN+rVV10": {"on_each_member's_sign": {"agree": 2, "disagree": 0}, "on_each_pair's_order": {"agree": 1, "disagree": 0}, "mean_difference": 0.05, "mean_absolute_difference_as_percent_of_the_mean_size": 2.7, "mean_absolute_difference_in_changes_between_members_as_percent_of_their_mean_size": 2.5}}}]}